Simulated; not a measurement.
{"subject": "Diffusion of one Mn adatom on Cu(110) under 3% of biaxial compression", "series": ["Adatoms on Cu(110) under 3% of biaxial compression, in which the adatom changes", "Mn adatoms on Cu(110), under strain, in which the biaxial strain changes"], "substrate": "The cell has Cu₈₄ and one adatom, in 9.77 × 10.36 Å at 90°, and is 23.1 Å high. It was cut from the fcc crystal (a = 3.561 Å in r²SCAN+rVV10), with close-packed rows along x, and its lowest 36 atoms are held. The clean slab was relaxed in each semilocal method, also from one random shake, which found nothing lower by over 0.02 eV. No other reconstruction was tried, whatever the real face does.", "method": {"r²SCAN+rVV10": "Plane-wave PAW in the DFT code, with a cutoff of 510 eV (the middle of a smooth one), 3 × 3 k-points centred on Γ, Gaussian smearing of 0.15 eV extrapolated to zero, and a dipole correction. Spin is collinear, with a free moment. Each site and saddle is converged to 0.03 eV/Å on DFT's own forces, and each saddle's DFT curvature along its path is negative or nearly zero, unless a doubt says otherwise. Forces had an SCF tolerance of 1e-6 eV an atom, which is looser than the default. Each energy had the default, and the program's search for lower electronic states.", "PBEsol": "Converged in the same way at its own lattice constant (+0.1%), with a cutoff of 420 eV. Its points began at r²SCAN+rVV10's, and it had no search of its own for other sites or paths.", "RPBE": "Converged in the same way at its own lattice constant (+3.2%), with a cutoff of 420 eV. r²SCAN+rVV10's points didn't give its barriers, so it had a search of its own, from those paths.", "search": "The learned potential PET-OMat-S v1.0.0, corrected to this case's 21 r²SCAN+rVV10 points, proposed the structures. From 6 unlike places it found 2 sites and traced 4 paths between sites, and 3 exchanges with one surface atom, of which DFT followed the lowest if it came within about 0.6 eV of the hops. Every energy here is DFT's, but which sites a saddle joins, and the stability of each point in other directions, rest on that corrected potential.", "left_out": "The energies have no zero-point or thermal part, and no spin–orbit coupling. The cell is neutral, and the surface has no defects but those named."}, "known_errors": ["No measurement on a strained, capped, alloyed or partly covered metal was compared. Against 87 measured barriers on flat faces, mostly of metals, r²SCAN+rVV10's median error is 26% (0.08 eV), more often too high than too low, which misses our mark of 20%. Between cases that share an adatom or a substrate and differ by over 0.1 eV, it has the right order in 169 of 186 pairs, with a mean error of 47% of the mean difference. The measurements have errors too, and those of different laboratories sometimes differ severalfold. On the 67 that all three have, the median errors are 25% in r²SCAN+rVV10, 26% in PBEsol and 19% in RPBE.", "Against 26 measured adsorption energies of metal atoms, nearly all on metals, r²SCAN+rVV10's median error is 26% (0.53 eV; always guessing the measured median gives 15%), and it binds too strongly in 21. That misses our mark of 10%.", "A harder search from other starts, begun on another potential, was made for 24 random cases of this sort. It changed none of 31 barriers by over 0.03 eV, and 2 more had a value in only one of the searches. Rearranged structures are only met by chance, and it met one over 0.1 eV below the usual search's lowest in 1 of those cases. In one its lowest site was 1.6 eV (20%) higher.", "In 15 random cases on flat metals, two more layers with a finer k-mesh and more vacuum changed barriers by a mean of 0.01 eV (2% of their mean size) and at most 0.03 eV, and adsorption energies by a mean of 0.04 eV (1% or less of their mean size) and at most 0.14 eV. In 1 case the larger cell gave no barrier. In one more the two cells' lowest sites were unlike structures, 2.8 eV apart.", "In 11 random cases on flat metals, a wider cell changed barriers by a mean of 0.01 eV (3% of their mean size) and at most 0.07 eV, and adsorption energies by a mean of 0.04 eV (1% of their mean size) and at most 0.11 eV. In one more the two cells' lowest sites were unlike structures, 1.1 eV apart."], "meanings": "An adsorption energy is from the clean slab and the free atom, and is negative where the atom binds. A barrier for hopping is the highest saddle on the lowest route that was found from the adatom's lowest site to a copy of it, less that site's energy. A structure counts as rearranged, and not as a site, if an atom of the slab has left its place, or if the adatom lies over 2 Å below where it would touch the slab from above (by covalent radii). In an exchange the adatom takes a surface atom's place, and that atom becomes the adatom. Its barrier also counts from the lowest site.", "energies_eV": {"barrier for hopping, in the easiest direction": {"r²SCAN+rVV10": 0.144, "PBEsol": 0.173, "RPBE": 0.143}, "barrier for hopping, in any other direction": {"r²SCAN+rVV10": 1.023, "PBEsol": 1.195, "RPBE": 0.942}, "barrier for exchange with a surface atom": {"r²SCAN+rVV10": 0.159, "PBEsol": 0.148, "RPBE": 0.101}, "adsorption energy": {"r²SCAN+rVV10": -3.097, "PBEsol": -3.382, "RPBE": -2.454}}, "agreement_between_methods": ["The barrier for hopping spans 0.030 eV among these 3 methods, or 20% of their mean size.", "The adsorption energy spans 0.928 eV among these 3 methods, or 31% of their mean size.", "Of the easiest hop and exchange, exchange is lower in PBEsol and RPBE, while the two lie within 0.02 eV in r²SCAN+rVV10.", "They agree on the sign of each energy that more than one of them gives."], "rates_per_second": {"about": "At 25, 100, 250 and 400 °C, for crossing one copy of that saddle from the site that its barrier counts from, by transition-state theory with no tunnelling or recrossing. Every method takes r²SCAN+rVV10's prefactors, which treat the adatom alone, on a held slab, as a quantum harmonic oscillator. The prefactors haven't been checked against measurements, and an error of 0.1 eV in a barrier changes a rate 49-fold at 25 °C and 5.6-fold at 400 °C.", "hopping, in the easiest direction": {"prefactor": "2.0e12, 2.0e12, 2.0e12, 2.0e12 (from vibrations of 2.4, 4.6 and 4.9 THz at the site, and 4.9 and 5.4 THz across the saddle)", "note": "The barrier is under 3 kT from 400 °C in r²SCAN+rVV10, PBEsol and RPBE. The motion is then no longer by separate hops, and the rate is only a scale.", "r²SCAN+rVV10": "7.5e9, 2.3e10, 8.4e10, 1.7e11", "PBEsol": "2.4e9, 9.4e9, 4.4e10, 1.0e11", "RPBE": "7.8e9, 2.4e10, 8.6e10, 1.7e11", "fastest_over_slowest": "3.2, 2.5, 1.9, 1.7"}, "hopping, in any other direction": {"prefactor": "4.2e12, 4.1e12, 4.1e12, 4.1e12 (from vibrations of 2.4, 4.6 and 4.9 THz at the site, and 2.6 and 5.1 THz across the saddle)", "r²SCAN+rVV10": "2.1e-5, 6.3e-2, 5.8e2, 9.0e4", "PBEsol": "2.6e-8, 3.0e-4, 1.3e1, 4.6e3", "RPBE": "5.0e-4, 7.9e-1, 3.5e3, 3.6e5", "fastest_over_slowest": "1.9e4, 2.6e3, 2.7e2, 78"}, "exchange with a surface atom": {"prefactor": "2.0e12, 2.0e12, 2.0e12, 2.0e12 (assumed to be that for hopping in the easiest direction, so these rates may be tenfold off or more)", "note": "The barrier is under 3 kT from 250 °C in RPBE, and from 400 °C in r²SCAN+rVV10 and PBEsol. The motion is then no longer by separate hops, and the rate is only a scale.", "r²SCAN+rVV10": "4.2e9, 1.5e10, 6.0e10, 1.3e11", "PBEsol": "6.4e9, 2.0e10, 7.7e10, 1.6e11", "RPBE": "4.0e10, 8.8e10, 2.2e11, 3.6e11", "fastest_over_slowest": "9.6, 6.1, 3.6, 2.7"}}, "routes_in_r²SCAN+rVV10": {"barrier for hopping, in the easiest direction": "The route runs along the close-packed rows. On the corrected potential the route has 1 move, of 2.4 Å, and advances by (2.4, 0.0) Å.", "barrier for hopping, in any other direction": "The route runs across the close-packed rows. On the corrected potential the route has 3 moves, of 1.4, 2.5 and 1.4 Å, and advances by (0.0, -3.5) Å.", "barrier for exchange with a surface atom": "On the corrected potential the Cu atom that is pushed out ends 4.4 Å from where the adatom was, across the close-packed rows."}, "sites_and_saddles_in_r²SCAN+rVV10": {"lowest site": {"place": "a hollow of the trough", "nearest_neighbours_A": "1 Cu at 2.54, 4 Cu at 2.55", "height_over_the_clean_slab's_outermost_atom_A": 1.36, "most_displaced_atom_of_the_slab": "Cu, by 0.10 Å", "adatom's_Bader_charge_e": 0.57, "adatom's_Hirshfeld_moment_muB": 4.69, "cell's_moment_muB": 4.77, "change_in_the_work_function_eV": -0.15, "atoms_around_the_adatom_A": "Mn 0.00 0.00 0.00; Cu 0.01 0.00 -2.54; Cu -1.21 -1.81 -1.31; Cu -1.21 1.81 -1.31; Cu 1.22 -1.81 -1.31; Cu 1.22 1.81 -1.31; Cu -2.43 0.00 -2.48; Cu 2.44 0.00 -2.48"}, "saddle of the hop in the easiest direction": {"energy_over_the_lowest_site_eV": 0.144, "place": "a long bridge, in the trough", "nearest_neighbours_A": "2 Cu at 2.38, 2 Cu at 2.69", "height_over_the_clean_slab's_outermost_atom_A": 1.32, "most_displaced_atom_of_the_slab": "Cu, by 0.27 Å", "adatom's_Bader_charge_e": 0.59, "adatom's_Hirshfeld_moment_muB": 4.69, "cell's_moment_muB": 4.75, "change_in_the_work_function_eV": -0.16, "adatom's_rough_share_of_the_motion_along_the_path": 0.95, "atoms_around_the_adatom_A": "Mn 0.00 0.00 0.00; Cu 0.00 2.00 -1.30; Cu 0.00 -2.00 -1.30; Cu 1.20 0.00 -2.40; Cu -1.20 0.00 -2.40; Cu -2.41 1.76 -1.25; Cu 2.41 -1.76 -1.25; Cu 2.41 1.76 -1.25; Cu -2.41 -1.76 -1.25; Cu 0.00 1.71 -3.82; Cu 0.00 -1.71 -3.82"}, "saddle of the hop in another direction": {"energy_over_the_lowest_site_eV": 1.023, "place": "a short bridge, on a row", "nearest_neighbours_A": "2 Cu at 2.43", "height_over_the_clean_slab's_outermost_atom_A": 2.1, "most_displaced_atom_of_the_slab": "Cu, by 0.03 Å", "adatom's_Bader_charge_e": 0.46, "adatom's_Hirshfeld_moment_muB": 5.08, "cell's_moment_muB": 4.92, "change_in_the_work_function_eV": -0.43, "adatom's_rough_share_of_the_motion_along_the_path": 0.97, "atoms_around_the_adatom_A": "Mn 0.00 0.00 0.00; Cu -1.23 0.00 -2.09; Cu 1.24 0.00 -2.09; Cu 0.00 -1.73 -3.31; Cu 0.00 1.73 -3.31; Cu -3.66 0.00 -2.07; Cu 3.66 0.00 -2.07; Cu -1.22 -3.44 -2.09; Cu 1.22 -3.44 -2.09; Cu -1.22 3.45 -2.09; Cu 1.22 3.45 -2.09"}, "saddle of the exchange": {"energy_over_the_lowest_site_eV": 0.159, "nearest_neighbours_A": "1 Cu at 2.49, 1 Cu at 2.50, 1 Cu at 2.52, 1 Cu at 2.62, 1 Cu at 2.63, 1 Cu at 2.68", "height_over_the_clean_slab's_outermost_atom_A": 0.75, "most_displaced_atom_of_the_slab": "Cu, by 1.92 Å, with its neighbours 1 Cu at 2.34, 1 Cu at 2.36, 1 Cu at 2.45, 1 Mn at 2.49, 1 Cu at 2.70, 1 Cu at 2.72 Å", "adatom's_Bader_charge_e": 0.65, "adatom's_Hirshfeld_moment_muB": 4.52, "cell's_moment_muB": 4.74, "change_in_the_work_function_eV": -0.01, "adatom's_rough_share_of_the_motion_along_the_path": 0.32, "atoms_around_the_adatom_A": "Mn 0.00 0.00 0.00; Cu -0.70 -2.38 0.23; Cu 1.21 0.87 -2.01; Cu -1.25 0.87 -2.01; Cu 2.40 -0.79 -0.69; Cu -2.39 -0.86 -0.68; Cu -0.02 2.58 -0.75; Cu 1.14 -2.52 -1.78; Cu -0.03 -0.86 -3.27; Cu -1.26 -2.58 -2.03; Cu 2.41 2.54 -0.73; Cu -2.45 2.55 -0.73; Cu 2.40 -0.89 -3.25; Cu -2.48 -0.86 -3.28"}, "end of the exchange": {"energy_over_the_lowest_site_eV": 0.007, "nearest_neighbours_A": "1 Cu at 2.50, 1 Cu at 2.51, 2 Cu at 2.54, 1 Cu at 2.56, 1 Cu at 2.63, 1 Cu at 2.66, 1 Cu at 2.81", "height_over_the_clean_slab's_outermost_atom_A": 0.31, "most_displaced_atom_of_the_slab": "Cu, by 2.59 Å, with its neighbours 1 Cu at 2.37, 2 Cu at 2.40, 1 Cu at 2.49, 1 Mn at 2.54 Å", "place": "in the place of the atom that it pushed out", "adatom's_Bader_charge_e": 0.7, "adatom's_Hirshfeld_moment_muB": 4.35, "cell's_moment_muB": 4.5, "change_in_the_work_function_eV": -0.03, "atoms_around_the_adatom_A": "Mn 0.00 0.00 0.00; Cu 2.48 -0.08 -0.32; Cu -2.50 -0.01 -0.26; Cu 1.21 1.62 -1.53; Cu -1.49 -1.86 0.88; Cu -1.24 1.63 -1.54; Cu 1.21 -1.81 -1.48; Cu -1.24 -1.81 -1.50; Cu -0.02 -0.11 -2.81; Cu -0.02 3.32 -0.31; Cu -0.04 -3.55 -0.24; Cu 2.43 -0.11 -2.84; Cu -2.46 -0.11 -2.83; Cu 2.42 3.34 -0.31; Cu -2.46 3.34 -0.31"}}, "in_the_other_searches": {"RPBE": {"lowest site": {"place": "a hollow of the trough", "nearest_neighbours_A": "1 Cu at 2.57, 2 Cu at 2.58, 2 Cu at 2.59", "size_of_the_adatom's_moment_muB": 4.47}, "saddle of the easiest hop": {"place": "a long bridge, in the trough", "nearest_neighbours_A": "2 Cu at 2.42, 2 Cu at 2.70", "size_of_the_adatom's_moment_muB": 4.48}}}, "clean_surface": {"work_function_eV": {"r²SCAN+rVV10": 4.35, "PBEsol": 4.4, "RPBE": 4.12}, "top_layer's_d_band_centre_from_the_Fermi_level_eV": {"r²SCAN+rVV10": {"Cu": -2.53}}}, "free_atom": {"moment_muB": {"r²SCAN+rVV10": 5.0, "PBEsol": 5.0, "RPBE": 5.0}}, "run_times": ["r²SCAN+rVV10 relaxation of a bulk metal in the DFT code (1 atoms): 8 s on 8 vCPUs (AMD EPYC).", "r²SCAN+rVV10 relaxation of a clean slab (84 atoms): 511 s on 16 vCPUs (AMD EPYC).", "search for sites and paths on the learned potential PET-OMat-S v1.0.0 (85 atoms): 161 s on 8 vCPUs (AMD EPYC).", "r²SCAN+rVV10 single points that steer the search in the DFT code, 5 runs (85 atoms): 14 to 24 s each on one H100.", "search for sites and paths on the learned potential PET-OMat-S v1.0.0, corrected to the DFT points so far, 7 runs (85 atoms): 113 to 316 s each on 8 vCPUs (AMD EPYC, Intel Xeon).", "r²SCAN+rVV10 points that settle a minimum, and its search for lower states, in the DFT code, 2 runs (85 atoms): 34 to 38 s each on one H100.", "r²SCAN+rVV10 points that settle a saddle, and its search for lower states, in the DFT code, 4 runs (85 atoms): 40 to 56 s each on one H100.", "r²SCAN+rVV10 single point of a clean slab, with the search for lower states, in the DFT code (84 atoms): 974 s on 16 vCPUs (AMD EPYC).", "r²SCAN+rVV10 states of a free atom in the DFT code (1 atoms): 39 s on 8 vCPUs (AMD EPYC).", "r²SCAN+rVV10 single points for the adatom's vibrations in the DFT code, 3 runs (85 atoms): 41 to 52 s each on one H100.", "PBEsol relaxation of a bulk metal in the DFT code (1 atoms): 7 s on 8 vCPUs (AMD EPYC).", "PBEsol relaxation of a clean slab, 2 runs (84 atoms): 38 to 407 s each on 16 vCPUs (Intel Xeon).", "PBEsol single point of a clean slab, with the search for lower states, in the DFT code (84 atoms): 238 s on 16 vCPUs (AMD EPYC).", "PBEsol states of a free atom in the DFT code (1 atoms): 10 s on 8 vCPUs (AMD EPYC).", "PBEsol points that settle a minimum, and its search for lower states, in the DFT code (85 atoms): 36 s on one H100.", "PBEsol points that settle a saddle, and its search for lower states, in the DFT code, 4 runs (85 atoms): 33 to 46 s each on one H100.", "RPBE relaxation of a bulk metal in the DFT code (1 atoms): 6 s on 8 vCPUs (AMD EPYC).", "RPBE relaxation of a clean slab, 2 runs (84 atoms): 22 to 521 s each on 16 vCPUs (AMD EPYC, Intel Xeon).", "RPBE single point of a clean slab, with the search for lower states, in the DFT code (84 atoms): 299 s on 16 vCPUs (AMD EPYC).", "RPBE states of a free atom in the DFT code (1 atoms): 13 s on 8 vCPUs (AMD EPYC).", "RPBE points that settle a minimum, and its search for lower states, in the DFT code, 3 runs (85 atoms): 28 to 42 s each on one H100.", "RPBE points that settle a saddle, and its search for lower states, in the DFT code, 4 runs (85 atoms): 34 to 38 s each on one H100.", "RPBE single points that steer the search in the DFT code, 2 runs (85 atoms): 15 to 16 s each on one H100."]}